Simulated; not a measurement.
{"formula": "Ag3InGa2Se6", "space_group": "I-4", "property": "refractive index and optical absorption", "method": {"name": "r²SCAN+rVV10 by independent particles, moved to HSE06's gap, without excitons, local fields, phonons or spin–orbit coupling", "program": "dft", "known_error": "In our tests on 54 crystals with direct gaps over 1.2 eV, it missed the refractive index measured below the gap by 3% on average, while Abbe numbers were about a quarter too high, and absorption near the edge was often only half the measured."}, "notes": ["The onsets share the error of HSE06's gap. In our tests on 80 compounds of Cu or Ag, HSE06 missed the measured gap by 0.35 eV on average, and was usually too narrow.", "The remaining notes are on the crystal's structure and ground state.", "r²SCAN+rVV10 puts Cu's and Ag's filled d levels too high, so such a compound's gap is typically 0.6 to 1.1 eV too narrow, and can close."], "caution": "Some of these results are doubtful; see the notes after them.", "values": {"refractive_index_at_long_wavelengths": 2.71, "electronic_permittivity": 7.33, "refractive_index_at_589_nm": 2.95, "refractive_index_at_589_nm_by_polarisation": {"across c": 3.0, "along c": 2.87}, "birefringence_at_long_wavelengths": 0.028, "birefringence_at_589_nm": 0.126, "abbe_number": null, "onset_of_direct_absorption_at_1_per_μm_eV": 1.4, "onset_above_band_gap_eV": 0.13, "onset_of_direct_absorption_at_10_per_μm_eV": 2.6, "direct_absorption_at_589_nm_per_μm": 6.1, "efficiency_of_an_ideal_solar_cell_0.5_μm_thick_by_direct_absorption_percent": 29.6}, "structure": {"cell": {"a": 6.027, "c": 33.686}, "sites": [["Ag", "2a", 0, 0, 0], ["Ag", "2c", 0, 0.5, 0.25], ["Ag", "4e", 0, 0, 0.3364], ["Ag", "4f", 0, 0.5, 0.5798], ["In", "4e", 0, 0, 0.166], ["Ga", "2b", 0, 0, 0.5], ["Ga", "2d", 0, 0.5, 0.75], ["Ga", "4f", 0, 0.5, 0.0804], ["Se", "8g", 0.2189, 0.2512, 0.46], ["Se", "8g", 0.229, 0.2606, 0.1204], ["Se", "8g", 0.2341, 0.2666, 0.7904]], "relaxed_in": "r²SCAN+rVV10", "starting_structure": "a calculated one from the Materials Project"}, "ground_state": {"method": "r²SCAN+rVV10", "program": "dft", "energy_above_hull_meV_per_atom": 1, "magnetic_order": "none"}, "notes_on_the_results": {"notes": ["Every transition is moved up by 0.58 eV, which makes the least direct gap 1.26 eV, as in HSE06. That is also its band gap.", "The transition across r²SCAN+rVV10's least direct gap, at Γ, is allowed: its Kane energy 2|p|²/m is 2.56 eV, as a mean over polarisations (0.00 across c and 7.7 along c).", "Some polarisation reaches 1 per μm at 1.28 eV, and at 1.49 eV all of them do, a spread of 0.21 eV. By axis, it is first reached at 1.49 eV across c and 1.28 eV along c.", "Up to 8 eV, the mean ε₂, smoothed, has peaks of 6.2 at 3.3 eV, 5.9 at 4.0 eV, 8.7 at 5.6 eV and 8.4 at 7.1 eV.", "Light of 589 nm lies above the direct gap, so the index there is the real part of a complex one, which we haven't tested and which can change fast with the wavelength. The mean index rises by 0.0956 from 656 to 486 nm, for an Abbe number of 20.5, which doesn't count, since the crystal absorbs at or near those wavelengths.", "Sunlight (AM1.5G) offers 36.9 mA/cm² above the band gap of 1.26 eV, of which a film 500 nm thick on a mirror, with no reflection at its front, absorbs 33.3. With only the radiative loss of a perfect absorber with that gap, a film's efficiency would be 29.6%."]}, "run_times": {"this_property": ["HSE06 single point with band energies (24 atoms, 25 k-points, bands at 3 k-points): 75 s on 32 vCPUs (AMD EPYC).", "r²SCAN+rVV10 single point with independent-particle optics, 2 runs (24 atoms, 64 k-points): 55 s (1 k-point for the optics, 36 empty bands) and 13 min (111 empty bands) on 16 vCPUs (AMD EPYC).", "Together these used 4.5 vCPU-hours."]}}